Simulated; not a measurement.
{"material": "amorphous SiO₂/largely crystalline HfO₂ with an oxide layer of 75% Lu and 25% Dy", "family": "dipole layers between amorphous silica and largely crystalline hafnia", "design": {"dopant": "Dy", "codopant": "Lu", "share": 75}, "added_cations_1e14_per_cm2": {"Dy": 1.81, "Lu": 5.44}, "method": "Learned potentials made this structure. NEP89 quenched the two films, and PET-MAD relaxed them, and then, with every mass set to 25 u, melted the middle of the stack at 5000 K, held it at 3200 K for 4.5 ps, cooled it to 1400 K in 9 ps and then to 100 K, and relaxed it. r²SCAN in our DFT code at 500 eV (PAW, Γ point, dipole correction) then relaxed it for up to 12 steps, towards 0.12 eV/Å. Atoms tagged 0 stayed where the potentials put them, and those tagged 2 moved as one body. The undoped stacks' and crystalline oxides' values were calculated beforehand in our DFT code, with the same PAW files. A threshold shift is the vacuum step of a blank, which is the same stack with a layer of HfO₂, less this stack's. The learned potential is poor for open 4f shells, so it melted Y in place of Dy, and only the DFT relaxation tells the two apart. There Dy is trivalent, with its 4f electrons held in the core, so their levels are left out of the gap.", "check_against_measurements": "This method missed its check: for six elements, differences between mean shifts were 0.32 V off, where 0.25 was allowed and predicting no change gives 0.44. That supports a large change's direction, and not its size. The other quantities are unchecked. Measured with Dy alone, in other stacks: about −0.25 V from a 1 nm cap, of which an unknown share reached the interface (Van Elshocht et al., Journal of Vacuum Science and Technology B 27, 209, 2009). No measured shift was compared for Lu.", "limits": "There is no silicon channel, gate metal or fixed charge, and the layer was put at the interface by hand. The potentials have no explicit long-range electrostatics. PET-MAD's energies favour large dipoles more than r²SCAN's do, so it probably exaggerates differences between layers. The slab's free faces can set its gap. The melt's height is fixed by an assumed volume for each oxide, which the added thickness mostly repeats.", "note": "This is one small glass. Its step scatters from glass to glass by 0.6 to 1.2 V, depending on the layer, so only the mean of many is a prediction. A state's shares are as our DFT code divides it among the atoms, and another division would give other shares.", "caution": "Some of these results are doubtful; see the notes after them.", "zero_of_the_shifts": "The blank only adds HfO₂ to HfO₂, which should shift nothing, yet its vacuum step lies 0.26 ± 0.05 V from that of the stack with no layer, for an unknown cause. So the zero of these shifts is unsure by about that much, and those from the blank were mostly more negative than the measured ones.", "threshold_shift_of_all_cells_V": {"mean": -0.384, "standard_error": 0.072, "cells": 127, "mean_from_the_stack_with_no_layer": -0.117}, "r2SCAN": {"vacuum_step_hafnia_less_silica_eV": -0.277, "slab_gap_eV": 3.881, "highest_filled_state_shares": {"O": 0.93, "Si": 0.0, "Hf": 0.05, "Lu": 0.02, "Dy": 0.0}, "lowest_empty_state_shares": {"O": 0.67, "Si": 0.17, "Hf": 0.01, "Lu": 0.11, "Dy": 0.05}, "threshold_shift_V": -1.092, "largest_force_left_eV_per_angstrom": 0.171, "dopants": {"Dy": {"effective_coordination_number": 5.1, "oxygen_bond_angstrom": 2.259, "share_of_its_oxygens_on_Si": 0.91, "share_of_its_oxygens_on_Hf": 0.09}, "Lu": {"effective_coordination_number": 4.81, "oxygen_bond_angstrom": 2.165, "share_of_its_oxygens_on_Si": 0.62, "share_of_its_oxygens_on_Hf": 0.5}}, "Si_O_Si_bridges": 39, "oxygens_on_one_Si": 19, "O_O_bonds": 0}, "structure_from_the_learned_potentials": {"cell_angstrom": [10.5, 10.5, 29.0], "elements": "O O Si O O O O Si Si O O Si O O O Si O O Si Si Si O O Si O O O Si O O Si Si O O O O O Si Si O O O Si Si O O Si O O Si O O O O O O O O O Si O Si Si O O O O Si Si O O Si Hf O O O Hf Hf O O O Hf O Hf O Hf Hf O O Hf Hf O O O O Hf O O O O Hf Hf O Hf Hf O O O O O O O O O Hf Hf Hf Hf O O O O O Hf O O Hf O O O O Hf O O O Hf Hf O O O Hf O O O O Lu O O O Lu Lu Lu O O O Dy Dy O O O Lu Lu O O", "tags": "10001011101011000110110111110011001110110101000100010101111001010000100011221212111121222222212221121212211211221112122212211111111212221122122111111111111111111111", "positions_angstrom": [[9.713, 0.658, 11.069], [0.514, 7.755, 7.951], [7.578, 5.099, 5.99], [5.448, 2.96, 7.344], [0.76, 2.447, 9.956], [6.96, 9.418, 5.773], [6.28, 1.652, 10.513], [7.383, 2.743, 11.111], [8.18, 0.242, 16.44], [1.35, 4.02, 5.405], [7.96, 9.109, 16.523], [0.034, 3.964, 6.39], [8.59, 2.816, 10.023], [7.929, 2.308, 12.552], [3.249, 5.728, 5.636], [6.077, 6.374, 8.243], [7.47, 6.648, 5.416], [9.608, 6.33, 9.401], [9.828, 1.794, 9.843], [3.808, 7.034, 6.4], [5.64, 5.352, 11.3], [6.86, 4.256, 11.366], [5.039, 7.69, 5.571], [5.02, 3.814, 15.452], [0.002, 6.515, 11.84], [7.416, 9.818, 10.329], [2.341, 3.256, 12.963], [3.233, 4.602, 13.155], [6.71, 7.757, 7.677], [0.316, 5.029, 7.581], [6.273, 0.238, 9.669], [3.425, 0.094, 9.395], [4.504, 6.445, 7.774], [2.979, 3.756, 7.477], [4.859, 9.936, 9.758], [9.884, 8.746, 10.616], [5.852, 6.398, 12.526], [4.164, 3.02, 8.301], [9.424, 7.12, 10.786], [1.079, 0.306, 13.445], [4.05, 3.232, 5.153], [1.665, 6.094, 9.838], [5.555, 2.891, 5.738], [8.764, 9.813, 11.173], [9.461, 0.794, 8.584], [3.743, 1.508, 8.709], [9.966, 0.881, 7.054], [2.747, 0.564, 10.79], [0.534, 10.145, 6.742], [2.902, 4.169, 5.885], [2.411, 9.718, 8.481], [5.863, 6.106, 9.85], [6.595, 4.036, 5.225], [4.325, 4.513, 11.905], [0.008, 2.388, 6.778], [8.455, 9.609, 12.729], [3.914, 4.744, 14.593], [2.345, 5.863, 12.626], [2.064, 8.183, 11.536], [0.559, 6.25, 8.592], [9.084, 4.483, 5.824], [10.1, 4.455, 16.088], [1.488, 8.949, 7.395], [4.29, 3.744, 9.681], [8.576, 0.774, 6.244], [6.12, 1.372, 5.562], [6.996, 5.216, 7.525], [7.029, 0.372, 6.498], [1.594, 6.664, 11.449], [2.605, 8.134, 6.509], [6.599, 0.377, 8.123], [6.583, 7.89, 6.052], [1.715, 5.68, 18.394], [3.061, 8.982, 19.973], [6.483, 5.496, 23.839], [1.564, 0.248, 22.033], [4.053, 3.621, 19.738], [2.675, 8.994, 22.315], [5.541, 4.752, 16.677], [9.341, 3.746, 21.835], [8.215, 1.924, 20.295], [7.0, 7.98, 13.044], [5.773, 10.377, 18.114], [9.112, 3.676, 19.706], [4.041, 1.998, 23.803], [2.077, 9.0, 18.07], [0.089, 0.244, 23.42], [4.094, 0.248, 21.839], [9.29, 1.997, 23.794], [2.678, 1.997, 22.324], [7.925, 5.495, 22.311], [9.288, 5.5, 23.79], [6.484, 8.99, 23.84], [0.076, 2.279, 19.372], [1.232, 1.996, 23.847], [5.34, 0.242, 23.424], [4.092, 3.744, 21.84], [0.78, 10.452, 18.778], [3.303, 9.278, 16.289], [6.81, 3.743, 22.032], [4.408, 7.226, 19.668], [5.338, 7.242, 23.417], [0.73, 7.574, 18.912], [5.339, 3.744, 23.425], [7.927, 1.994, 22.317], [8.112, 5.526, 20.23], [2.871, 5.571, 20.184], [1.561, 3.746, 22.034], [4.319, 2.439, 15.886], [5.306, 2.14, 19.6], [9.339, 7.244, 21.828], [6.811, 0.244, 22.03], [0.038, 5.188, 19.429], [2.794, 1.974, 20.207], [6.995, 8.877, 18.54], [0.086, 3.745, 23.423], [6.782, 5.389, 18.057], [2.675, 5.497, 22.317], [1.231, 5.498, 23.841], [9.343, 0.249, 21.832], [8.36, 7.039, 18.112], [4.089, 7.243, 21.833], [6.484, 1.992, 23.843], [1.615, 1.877, 18.104], [7.867, 3.778, 18.249], [8.557, 0.532, 17.974], [9.547, 0.484, 19.688], [5.834, 7.337, 18.139], [3.243, 0.516, 18.155], [6.302, 3.556, 14.471], [3.104, 7.129, 18.079], [0.086, 7.245, 23.415], [8.54, 9.004, 20.002], [1.558, 7.246, 22.023], [4.041, 8.993, 23.79], [7.925, 8.994, 22.309], [4.515, 0.309, 19.739], [5.352, 5.251, 19.506], [6.809, 7.244, 22.022], [1.233, 8.992, 23.84], [9.531, 7.003, 19.758], [9.29, 8.996, 23.785], [4.039, 5.498, 23.795], [10.034, 3.998, 14.481], [9.163, 0.739, 15.207], [1.689, 9.658, 15.124], [8.604, 5.154, 16.135], [2.588, 3.762, 18.22], [5.644, 8.928, 20.125], [0.416, 1.995, 14.715], [7.307, 0.734, 13.831], [4.674, 0.461, 16.429], [0.572, 8.6, 16.432], [6.009, 9.568, 13.649], [1.562, 1.002, 16.173], [2.704, 2.844, 10.857], [7.934, 4.744, 13.96], [7.978, 7.25, 11.379], [0.556, 5.691, 16.585], [6.777, 0.851, 15.873], [9.298, 7.394, 16.2], [1.149, 10.011, 11.582], [8.078, 7.022, 14.357], [0.166, 3.085, 16.757]]}, "structure_after_r2SCAN": {"cell_angstrom": [10.5, 10.5, 29.0], "elements": "O O Si O O O O Si Si O O Si O O O Si O O Si Si Si O O Si O O O Si O O Si Si O O O O O Si Si O O O Si Si O O Si O O Si O O O O O O O O O Si O Si Si O O O O Si Si O O Si Hf O O O Hf Hf O O O Hf O Hf O Hf Hf O O Hf Hf O O O O Hf O O O O Hf Hf O Hf Hf O O O O O O O O O Hf Hf Hf Hf O O O O O Hf O O Hf O O O O Hf O O O Hf Hf O O O Hf O O O O Lu O O O Lu Lu Lu O O O Dy Dy O O O Lu Lu O O", "tags": "10001011101011000110110111110011001110110101000100010101111001010000100011221212111121222222212221121212211211221112122212211111111212221122122111111111111111111111", "positions_angstrom": [[9.548, 0.492, 11.13], [0.514, 7.755, 7.951], [7.578, 5.099, 5.99], [5.448, 2.96, 7.344], [0.581, 2.359, 10.001], [6.96, 9.418, 5.773], [6.081, 1.398, 10.531], [7.151, 2.461, 11.187], [7.188, -0.672, 16.453], [1.35, 4.02, 5.405], [7.016, 8.198, 16.475], [0.034, 3.964, 6.39], [8.394, 2.617, 10.156], [7.562, 1.963, 12.654], [3.249, 5.728, 5.636], [6.077, 6.374, 8.243], [7.47, 6.648, 5.416], [9.607, 6.317, 9.387], [9.674, 1.662, 9.94], [3.808, 7.034, 6.4], [5.28, 4.953, 11.012], [6.548, 3.943, 11.411], [5.039, 7.69, 5.571], [4.364, 2.968, 15.399], [-0.05, 6.327, 11.845], [7.387, 9.625, 10.216], [1.91, 3.105, 12.703], [2.922, 4.296, 13.095], [6.71, 7.757, 7.677], [0.316, 5.029, 7.581], [6.224, 0.044, 9.627], [3.406, 0.071, 9.407], [4.504, 6.445, 7.774], [2.979, 3.756, 7.477], [4.792, 9.785, 9.64], [9.763, 8.596, 10.814], [5.384, 6.134, 12.165], [4.164, 3.02, 8.301], [9.339, 6.954, 10.842], [0.557, -0.251, 13.506], [4.05, 3.232, 5.153], [1.652, 6.012, 9.834], [5.555, 2.891, 5.738], [8.578, 9.64, 11.294], [9.461, 0.794, 8.584], [3.743, 1.508, 8.709], [9.966, 0.881, 7.054], [2.71, 0.507, 10.798], [0.534, 10.145, 6.742], [2.902, 4.169, 5.885], [2.411, 9.718, 8.481], [5.875, 5.919, 9.764], [6.595, 4.036, 5.225], [4.051, 4.107, 11.9], [0.008, 2.388, 6.778], [8.017, 9.392, 12.75], [3.538, 4.155, 14.554], [2.284, 5.734, 12.653], [1.957, 8.063, 11.549], [0.559, 6.25, 8.592], [9.084, 4.483, 5.824], [9.325, 3.637, 16.116], [1.488, 8.949, 7.395], [4.377, 3.817, 9.666], [8.576, 0.774, 6.244], [6.12, 1.372, 5.562], [6.996, 5.216, 7.525], [7.029, 0.372, 6.498], [1.534, 6.531, 11.467], [2.605, 8.134, 6.509], [6.599, 0.377, 8.123], [6.583, 7.89, 6.052], [0.827, 4.785, 18.449], [2.15, 8.082, 19.988], [5.561, 4.578, 23.856], [0.642, -0.67, 22.05], [3.143, 2.701, 19.768], [1.753, 8.077, 22.332], [4.87, 3.798, 16.689], [8.419, 2.828, 21.852], [7.291, 1.023, 20.304], [6.612, 7.508, 12.892], [4.806, 9.433, 18.103], [8.223, 2.762, 19.724], [3.119, 1.08, 23.821], [1.148, 8.123, 18.056], [-0.833, -0.674, 23.438], [3.172, -0.669, 21.856], [8.368, 1.08, 23.812], [1.756, 1.08, 22.341], [7.003, 4.577, 22.329], [8.366, 4.582, 23.808], [5.563, 8.073, 23.857], [-0.857, 1.347, 19.403], [0.31, 1.078, 23.864], [4.418, -0.676, 23.441], [3.17, 2.827, 21.857], [-0.157, 9.534, 18.815], [2.443, 8.438, 16.247], [5.888, 2.825, 22.05], [3.492, 6.325, 19.688], [4.416, 6.325, 23.435], [-0.192, 6.693, 18.915], [4.417, 2.826, 23.442], [7.005, 1.077, 22.334], [7.176, 4.621, 20.221], [1.97, 4.673, 20.209], [0.639, 2.828, 22.051], [3.475, 1.669, 15.708], [4.371, 1.208, 19.597], [8.417, 6.326, 21.845], [5.889, -0.674, 22.047], [-0.858, 4.298, 19.475], [1.851, 1.073, 20.223], [6.076, 7.98, 18.551], [-0.836, 2.828, 23.44], [5.94, 4.507, 18.168], [1.753, 4.579, 22.335], [0.309, 4.58, 23.858], [8.421, -0.669, 21.85], [7.467, 6.17, 18.125], [3.167, 6.325, 21.851], [5.562, 1.074, 23.861], [0.7, 0.977, 18.183], [7.077, 2.908, 18.205], [7.55, -0.464, 18.017], [8.597, -0.439, 19.709], [4.933, 6.414, 18.188], [2.309, -0.39, 18.189], [5.668, 2.562, 14.448], [2.194, 6.255, 18.099], [-0.836, 6.327, 23.432], [7.608, 8.086, 20.036], [0.636, 6.328, 22.04], [3.119, 8.076, 23.807], [7.003, 8.076, 22.327], [3.598, -0.637, 19.764], [4.434, 4.32, 19.526], [5.887, 6.327, 22.039], [0.311, 8.074, 23.857], [8.626, 6.106, 19.776], [8.368, 8.078, 23.802], [3.118, 4.58, 23.812], [9.332, 3.195, 14.516], [8.209, -0.046, 15.314], [0.873, 8.778, 15.055], [7.838, 4.357, 16.098], [1.702, 2.858, 18.25], [4.744, 8.024, 20.15], [-0.54, 1.104, 14.858], [6.469, 0.362, 13.863], [3.707, -0.308, 16.466], [-0.276, 7.763, 16.405], [5.512, 9.072, 13.36], [0.652, 0.08, 16.257], [2.543, 2.757, 10.748], [7.274, 3.992, 13.956], [7.867, 6.976, 11.373], [-0.228, 4.857, 16.625], [5.812, -0.031, 15.878], [8.45, 6.561, 16.206], [1.049, 9.89, 11.588], [7.484, 6.315, 14.234], [-0.698, 2.254, 16.825]]}, "notes_on_the_results": {"known_limit": "Where our DFT code holds a lanthanide's 4f shell in the core, it uses pslibrary's PAW files with an added f projector. That projector was set by agreement with VASP, so a repeat in VASP isn't wholly independent. "}, "run_times": ["melt and quench of 2 cells with the learned potential PET-MAD, 64 runs (164 atoms): 2,667 to 5,602 s each on 4 vCPUs (AMD EPYC, Intel Xeon).", "r²SCAN relaxation in our DFT code, 127 runs (164 atoms): 112 to 2,844 s each on 16 vCPUs (AMD EPYC, Intel Xeon).", "HSE06 single point in our DFT code, 4 runs (164 atoms): 563 to 2,771 s each on 16 vCPUs (AMD EPYC, Intel Xeon)."]}